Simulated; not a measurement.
{"formula": "CuAu4Sn", "space_group": "Pmmm", "property": "optical response and colour of a metal", "method": {"name": "r²SCAN", "program": "dft", "known_error": "In our tests on 21 metals, its reflectance near 633 nm missed the measured one by 4 percentage points in the median, but by 19 to 28 in copper, TiN and AuAl₂, and in an earlier test by 38 in VN."}, "notes": ["The spectrum is that of independent particles, without local fields or spin–orbit coupling. The free electrons' damping isn't calculated, but taken as 0.1 eV. The transitions between bands are smeared by 0.1 eV, and their lifetimes, which would smooth peaks and dips, are left out.", "A reflectance is a flat surface's at normal incidence, and the colour is that of its mirror reflection in daylight. They and ε are means over polarisations. The film is free-standing and has that mean ε, and the sunlight is AM1.5G. The sphere is far smaller than the wavelength, and a value for a range is a mean over photon energy.", "r²SCAN puts the filled d bands of Au too high, so any transitions from them begin too low, in a true metal by some tenths of an eV.", "The lowest plasmon is taken as the first energy at which ε₁ rises through zero with an ε₂ under 2, or under 5 if that zero is sharp. The strongest peak of energy loss can lie far higher. Over 8 eV ε₁ often grazes zero, so the plasmon can be many eV wide, and another zero could have counted. Its energy hasn't been tested against measurement."], "values": {"unscreened_plasma_energy_of_free_electrons_eV": 7.12, "least_unscreened_plasma_energy_over_polarisations_eV": 6.6, "polarisation_of_plasmon_and_onset": "along a", "lowest_plasmon_eV": 10.82, "interband_onset_eV": null, "reflectance_percent": {"450 nm": 65, "550 nm": 71, "633 nm": 75, "650 nm": 76}, "permittivity_at_633_nm": {"ε1": -17, "ε2": 16}, "interband_ε2": {"0.5 eV": 101, "0.75 eV": 74, "1 eV": 44, "1.25 eV": 27, "1.5 eV": 20, "2 eV": 14, "3 eV": 8.0, "5 eV": 5.3}, "plasmonic_quality_−ε1/ε2_at_633_nm": 1.1, "colour_CIELAB": {"L*": 88, "a*": 1, "b*": 5, "C*": 5}, "sunlight_absorbed_by_an_opaque_piece_percent": 23, "daylight_through_a_10_nm_film_percent": 26, "width_of_hyperbolic_range_eV": 0.0, "absorption_of_a_small_sphere_in_water_um2_per_um3": {"400 to 700 nm": 18, "700 to 1350 nm": 2.5}, "mean_interband_ε2_from_800_to_2500_nm": 50}, "structure": {"cell": {"a": 3.071, "b": 3.342, "c": 10.455}, "sites": [["Cu", "1a", 0, 0, 0], ["Au", "2q", 0, 0, 0.3068], ["Au", "2t", 0.5, 0.5, 0.1363], ["Sn", "1h", 0.5, 0.5, 0.5]], "relaxed_in": "r²SCAN", "starting_structure": "a calculated one from the Alexandria database"}, "ground_state": {"method": "r²SCAN", "program": "dft", "energy_above_hull_meV_per_atom": 89, "magnetic_order": "none"}, "notes_on_the_results": {"notes": ["The free electrons' plasma energy is 7.12 eV (7.5 along a, 6.6 along b and 7.2 along c). The plasmon is given for light polarised along a, where the crystal conducts best. With the transitions between bands, the lowest plasmon lies at 10.82 eV, where that polarisation's ε₁ rises through zero and ε₂, with the free electrons' part, is 1.9.", "For light polarised along a, the ε₂ of the transitions between bands is already over 1 at 0.3 eV, the lowest energy that is looked at, so no onset is given. A clear window, in which it stays under 1 just above the plasmon, is looked for only where the plasmon lies under 5 eV.", "At 633 nm, depending on the polarisation, it reflects 76% along a, 78% along b and 72% along c, a contrast of 6 points.", "The absorption of a small sphere of it in water has no strong, clear peak between 0.5 and 5 eV, but rises to 94 μm² per μm³ by 5 eV. The sphere's plasmon needs ε₁ near −3.5 and a small ε₂."]}, "run_times": {"this_property": ["r²SCAN single point with independent-particle optics (6 atoms, 540 k-points, 270-point k-mesh for the optics, 89 bands, k·p interpolation between the k-points): 87 s on 4 vCPUs (AMD EPYC)."]}}